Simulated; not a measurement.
{"formula": "Fe2SeS", "space_group": "P4mm", "property": "magnetic ground state among collinear orders", "method": {"name": "r²SCAN+rVV10", "program": "dft", "known_error": "On insulators without a U in our tests, it told rightly whether a magnet has a net moment or is an antiferromagnet in 124 of 135, missed measured ordered moments by 0.4 μB on average, and gave an order to 9 of 22 that really have none. Its competing phases and elements may have used one too. Put on one zero, their energies agreed within 0.13 meV per atom in nine of ten, but about one magnetic run in fifty ended in another state."}, "notes": ["The moments are spins alone, and a site's is that within a sphere whose radius is about 0.4 of its atom's shortest bond.", "In square sheets of Fe in tetrahedra, r²SCAN gives moments that are too large, and often a gap. Real crystals with such sheets are mostly metals, with smaller moments or, as in FeSe and LiFeAs, no magnetic order."], "caution": "Some of these results are doubtful; see the notes after them.", "structure": {"cell": {"a": 3.865, "c": 5.261}, "sites": [["Fe", "2c", 0.5, 0, 0], ["Se", "1a", 0, 0, 0.277], ["S", "1b", 0.5, 0.5, 0.7657]], "relaxed_in": "r²SCAN+rVV10", "starting_structure": "a calculated one from the Alexandria database"}, "values": {"magnetic_order": "antiferromagnetic", "kind_of_order_is_decided_in_this_method": true, "net_moment_μB_per_formula_unit": 0.0, "site_moments_μB": {"Fe": [2.96, -2.96]}, "list_of_orders": [{"order": "the ground state's order (spins opposed in half of the Fe–Fe pairs at 2.70 Å, all at 3.82 Å and all at 5.25 Å)", "energy_meV_per_magnetic_atom": -192}, {"order": "spins opposed in half of the Fe–Fe pairs at 2.70 Å, all at 3.82 Å and half at 5.25 Å", "energy_meV_per_magnetic_atom": -190}, {"order": "spins opposed in half of the Fe–Fe pairs at 2.70 Å, all at 3.82 Å and none at 5.25 Å", "energy_meV_per_magnetic_atom": -189}, {"order": "spins opposed in half of the Fe–Fe pairs at 2.70 Å, half at 3.82 Å and none at 5.25 Å", "energy_meV_per_magnetic_atom": -94}, {"order": "spins opposed in all of the Fe–Fe pairs at 2.70 Å, none at 3.82 Å and all at 5.25 Å", "energy_meV_per_magnetic_atom": -0.9}, {"order": "spins opposed in all of the Fe–Fe pairs at 2.70 Å, none at 3.82 Å and none at 5.25 Å", "energy_meV_per_magnetic_atom": 0}]}, "ground_state": {"method": "r²SCAN+rVV10", "program": "dft", "energy_above_hull_meV_per_atom": 0}, "notes_on_the_results": {"notes": ["By their coarse meshes of k-points, the list's energies can be several meV off.", "The crystal's relaxation moved far from the starting structure.", "The crystal's relaxation began in space group Pm with 4 atoms in the primitive cell, and ended within 0.03 Å of the higher symmetry of space group P4mm.", "Spins are opposed in half of the Fe–Fe pairs at 2.73 Å and in all at 3.87 Å. The spins form alternating (111) layers, 2.4 Å apart.", "This is the lowest state found from 16 collinear starts. The list's distances and energies, per Fe, are from rougher runs with fewer k-points, on the structure relaxed from parallel spins. With the two compared states relaxed and with the full k-points, this state lies 207 meV per Fe below the state that parallel spins led to. Some spins of a parallel start turned over by themselves, so there is no relaxed parallel state to compare with. The list leaves out further states, from −93 up. In the list, the states at −0.9 and 0 are metals.", "In its magnetic order, a distortion strains the crystal by up to 2.3%, which is averaged out in the structure that is given."]}}